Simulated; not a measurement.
{"formula": "Ca3Au4Al7", "space_group": "C2/m", "property": "plasma frequency and Fermi velocity", "method": {"name": "r²SCAN", "program": "The DFT code and BoltzTraP2 26.3.1", "known_error": "In our tests on 28 metals, its plasma frequencies missed the measured ones by 13% in the median and were mostly too high, most of all in the magnets Fe and FeSn, at 1.7 and 2.6 times the measured."}, "notes": ["BoltzTraP2 interpolated the bands from 1566 irreducible k-points. The sums over the Fermi surface are at 300 K, without spin–orbit coupling. The plasma frequency is Drude's, unscreened. All electrons are taken to have one mean free path λ, which isn't calculated. Correlations that make electrons heavier are left out."], "structure": {"cell": {"a": 15.944, "b": 4.334, "c": 9.66, "beta": 125.3}, "sites": [["Ca", "2a", 0, 0, 0], ["Ca", "4i", 0.3051, 0, 0.3047], ["Au", "4i", 0.1211, 0, 0.8425], ["Au", "4i", 0.3397, 0, 0.7179], ["Al", "2c", 0, 0, 0.5], ["Al", "4i", 0.1485, 0, 0.4197], ["Al", "4i", 0.3222, 0, 0.9748], ["Al", "4i", 0.4969, 0, 0.701]], "relaxed_in": "r²SCAN", "starting_structure": "a calculated one from the Alexandria database"}, "values": {"plasma_frequency_eV": 4.01, "rms_fermi_velocity_1e5_m_per_s": 5.84, "resistivity_times_mean_free_path_1e-16_ohm_m2": 19.4, "lowest_plasma_frequency_eV": 2.95, "highest_plasma_frequency_eV": 5.21, "resistivity_times_mean_free_path_along_best_axis_1e-16_ohm_m2": 12.3, "resistivity_times_mean_free_path_along_worst_axis_1e-16_ohm_m2": 32.6}, "ground_state": {"method": "r²SCAN", "program": "dft", "energy_above_hull_meV_per_atom": 16, "magnetic_order": "none"}, "notes_on_the_results": {"notes": ["The plasma frequency is 5.21 eV along b, 3.53 at 13° from the normal to the bc plane and 2.95 at 13° from c, with a root mean square of 4.01. On their own k-mesh, these sums have 0.35 states per eV and atom at the Fermi level.", "The resistivity times λ is 12.3 × 10⁻¹⁶ Ω m² along b, 23.5 at 14° from the normal to the bc plane and 32.6 at 14° from c, with a harmonic mean of 19.4."]}, "run_times": {"this_property": ["r²SCAN single point with band energies, 8 runs (14 atoms, 160 k-points): from 13 s (bands at 221 k-points) to 25 s (bands at 783 k-points) on 16 vCPUs (AMD EPYC), summing to 2.5 min.", "BoltzTraP2, band interpolation and Boltzmann transport, 4 runs (14 atoms, 8 bands): from 3 s (85 irreducible k-points) to 20 s (1,566 irreducible k-points) on 4 vCPUs (AMD EPYC), summing to 33 s.", "Together these used 42 vCPU-minutes."]}}